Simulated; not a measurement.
{"formula": "MnCo3H4", "space_group": "Pm-3m", "property": "optical response and colour of a metal", "method": {"name": "r²SCAN", "program": "dft", "known_error": "In our tests on 21 metals, its reflectance near 633 nm missed the measured one by 4 percentage points in the median, but by 19 to 28 in copper, TiN and AuAl₂, and in an earlier test by 38 in VN."}, "notes": ["The spectrum is that of independent particles, without local fields or spin–orbit coupling. The free electrons' damping isn't calculated, but taken as 0.1 eV. The transitions between bands are smeared by 0.1 eV, and their lifetimes, which would smooth peaks and dips, are left out.", "A reflectance is a flat surface's at normal incidence, and the colour is that of its mirror reflection in daylight. They and ε are means over polarisations. The film is free-standing and has that mean ε, and the sunlight is AM1.5G. The sphere is far smaller than the wavelength, and a value for a range is a mean over photon energy. The dip is the lowest clear local minimum from 390 to 750 nm, and its place is only rough.", "These are the figures of the magnetic order that is given, and can change much with that order. The plasma energy and colour can be far off if the moments are false.", "The lowest plasmon is taken as the first energy at which ε₁ rises through zero with an ε₂ under 2, or under 5 if that zero is sharp. The strongest peak of energy loss can lie far higher. Over 8 eV ε₁ often grazes zero, so the plasmon can be many eV wide, and another zero could have counted. Its energy hasn't been tested against measurement.", "The remaining notes are on the crystal's structure and ground state.", "r²SCAN can give a metal moments that are too large, or that the real one lacks, and can choose the wrong order.", "r²SCAN puts the magnetic metals Cr, Fe and Co too low in energy beside many of their compounds, so this crystal's energy above the hull may be too high."], "structure": {"cell": {"a": 3.731}, "sites": [["Mn", "1a", 0, 0, 0], ["Co", "3c", 0, 0.5, 0.5], ["H", "1b", 0.5, 0.5, 0.5], ["H", "3d", 0.5, 0, 0]], "relaxed_in": "r²SCAN", "starting_structure": "a calculated one from the Alexandria database"}, "values": {"unscreened_plasma_energy_of_free_electrons_eV": 4.58, "lowest_plasmon_eV": 21.97, "interband_onset_eV": null, "reflectance_percent": {"450 nm": 57, "550 nm": 59, "633 nm": 60, "650 nm": 58}, "permittivity_at_633_nm": {"ε1": 5.8, "ε2": 36}, "dip_in_reflectance": {"wavelength_nm": 400, "reflectance_percent": 48}, "interband_ε2": {"0.5 eV": 33, "0.75 eV": 20, "1 eV": 11, "1.25 eV": 16, "1.5 eV": 20, "2 eV": 34, "3 eV": 12, "5 eV": 4.8}, "colour_CIELAB": {"L*": 82, "a*": -1, "b*": 3, "C*": 3}, "sunlight_absorbed_by_an_opaque_piece_percent": 44, "daylight_through_a_10_nm_film_percent": 17, "absorption_of_a_small_sphere_in_water_um2_per_um3": {"400 to 700 nm": 14, "700 to 1350 nm": 5.7}, "mean_interband_ε2_from_800_to_2500_nm": 17}, "ground_state": {"method": "r²SCAN", "program": "dft", "energy_above_hull_meV_per_atom": 50, "magnetic_order": "ferromagnetic"}, "notes_on_the_results": {"notes": ["The mean ε₁ first rises through zero at 1.04 eV, but with an ε₂ of 13 that is too damped to count as a plasmon. The lowest zero that is sharp, or has little loss, is the plasmon at 21.97 eV.", "Up to 8 eV, the mean ε₂ of the transitions between bands has a local peak of 35 at 2.0 eV. It is already over 1 at 0.3 eV, the lowest energy that is looked at, so no onset is given. A clear window, in which it stays under 1 just above the plasmon, is looked for only where the plasmon lies under 5 eV.", "Between 0.5 and 5 eV, a small sphere of it in water absorbs with its most prominent peak at 3.00 eV, where its cross-section for each volume is 26 μm² per μm³ and ε is −2.3 + 12i. By 5 eV that cross-section has risen further, to 87. The sphere's plasmon needs ε₁ near −3.5 and a small ε₂."]}, "run_times": {"this_property": ["r²SCAN single point with independent-particle optics (8 atoms, 13×13×13 k-mesh, 82 bands, k·p interpolation between the k-points, spin-polarised): 80 s on 4 vCPUs (Intel Xeon)."]}}